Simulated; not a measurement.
{"material": "amorphous Si₅₀B₃₀P₂₀ oxide", "nominal_atomic_percent": {"B": 10.17, "O": 66.1, "P": 6.78, "Si": 16.95}, "how_its_cells_were_made": "The learned potential PET-MAD-S 1.6 cooled 6 melts of about 100 atoms (starting temperature 4200 to 4500 K) at 120 K/ps, with its pressure corrected to DFT's, to 45% of their starting temperature, and then to 300 K in a few ps. VASP, in r²SCAN+rVV10 without spin, then relaxed each glass's atoms and volume at 0 K. Springs kept the hot anions from pairing. So fast a quench leaves more disorder than a real glass has, and the composition may really crystallise or unmix.", "cell": "Number 3 of 6. One cell's values scatter about the glass's.", "atoms_in_the_cell": {"B": 11, "O": 68, "P": 7, "Si": 17}, "structure": {"method": "A learned potential's quench, last relaxed in r²SCAN+rVV10 by our DFT code.", "cubic_cell_side_angstrom": 11.17, "positions_angstrom": {"B": [[6.41, 3.22, 4.75], [8.45, 7.75, 0.88], [5.35, 0.73, 2.15], [5.96, 5.93, 8.11], [9.08, 1.29, 2.69], [0.3, 7.33, 8.5], [1.9, 6.01, 9.97], [3.74, 6.26, 3.31], [2.66, 9.38, 4.4], [4.76, 10.8, 4.16], [3.13, 4.87, 5.12]], "O": [[4.46, 10.91, 9.8], [7.14, 3.33, 0.16], [6.26, 6.97, 7.3], [7.16, 5.8, 1.81], [3.78, 9.9, 3.81], [9.27, 5.16, 3.23], [2.46, 0.96, 10.98], [4.91, 6.53, 2.59], [6.63, 5.83, 9.36], [9.5, 7.09, 1.4], [8.56, 0.62, 6.77], [5.39, 9.79, 7.61], [8.44, 0.16, 2.27], [1.11, 10.05, 10.16], [4.88, 0.17, 5.38], [5.71, 11.16, 3.23], [8.51, 3.14, 7.24], [5.05, 4.47, 1.19], [3.33, 1.77, 3.09], [10.12, 7.54, 8.45], [3.86, 5.92, 4.62], [2.56, 6.42, 2.72], [5.88, 2.01, 2.01], [2.67, 3.97, 4.19], [7.49, 2.38, 4.99], [4.63, 0.14, 1.14], [2.65, 5.29, 9.08], [10.38, 9.55, 2.47], [10.26, 3.31, 5.41], [7.95, 8.95, 8.09], [9.29, 2.29, 10.43], [0.8, 6.71, 9.61], [4.98, 5.05, 7.87], [4.71, 2.29, 10.83], [2.86, 9.7, 8.03], [0.31, 5.57, 1.87], [1.3, 10.73, 1.45], [1.48, 9.37, 3.7], [3.53, 7.18, 7.49], [7.91, 7.3, 10.84], [10.31, 9.94, 7.36], [2.81, 4.78, 6.44], [7.61, 6.96, 4.31], [9.11, 10.89, 10.38], [9.44, 4.55, 0.6], [2.26, 6.0, 0.12], [1.08, 2.13, 4.09], [2.68, 8.76, 5.6], [6.71, 4.43, 4.12], [1.12, 8.08, 1.4], [5.18, 2.93, 5.21], [3.93, 0.94, 7.59], [8.64, 5.12, 5.76], [8.29, 9.32, 4.0], [6.76, 8.81, 5.84], [7.99, 8.9, 1.42], [10.44, 1.08, 8.66], [10.46, 4.76, 7.51], [9.86, 1.23, 3.8], [8.98, 2.42, 1.95], [9.16, 8.03, 5.96], [5.96, 8.24, 9.45], [0.06, 1.03, 11.04], [1.05, 7.83, 7.47], [3.03, 1.95, 5.64], [6.15, 1.73, 7.13], [11.09, 0.93, 6.13], [5.49, 6.77, 0.22]], "P": [[9.93, 0.91, 10.12], [1.26, 11.15, 11.11], [9.55, 4.12, 6.57], [2.63, 2.39, 4.23], [7.92, 8.27, 5.05], [6.52, 7.11, 10.24], [5.73, 5.83, 1.51]], "Si": [[3.44, 5.58, 7.7], [4.67, 1.56, 6.21], [9.41, 8.62, 7.52], [2.52, 8.41, 7.15], [6.44, 8.59, 7.62], [0.79, 9.4, 2.26], [4.16, 10.66, 8.22], [1.54, 6.53, 1.48], [10.87, 1.91, 4.86], [5.68, 2.99, 0.74], [10.09, 0.34, 7.24], [7.61, 1.91, 6.56], [9.87, 5.56, 1.77], [8.04, 5.35, 4.25], [8.69, 3.13, 0.52], [8.8, 9.79, 2.51], [4.09, 0.78, 10.94]]}}, "density": {"method": "The volume that VASP's r²SCAN+rVV10 gave after the learned potential's quench.", "known_error": "It was 4% from the measured density (root mean square) in 45 oxide glasses and dense films.", "g_per_cm3": 2.26}, "thermal_conductivity": {"method": "Calculated by the harmonic theory of Allen and Feldman, in r²SCAN+rVV10 without spin, by our plane-wave PAW DFT code. That relaxed the cell's atoms again at its volume, to 0.003 eV/Å, and found its force constants by perturbation theory, at 500 eV and Γ. They were interpolated to 4×4×4 wavevectors, with the long-ranged forces of the Born charges. A mode's diffusivity sums its couplings to the others by the heat flux, and we gave that sum's delta function a Gaussian's standard deviation of 1.6 meV, which is four spacings of the lower half of the modes. The modes have Bose–Einstein statistics, and the structure is frozen at every temperature. Anharmonicity, the long free paths of sound waves, any electrons' heat and a film's interfaces are left out.", "known_error": "It usually reads low, and it failed its check on films. For about 55 bulk oxide glasses at room temperature, it gave a median 0.8 of the measured value, and 0.65 to 1.1 for eight in ten. About a quarter of those were measured as diffusivities, which we multiplied by our own heat capacities. For 19 oxide and nitride films the median was 0.8 too, but that range was 0.5 to 1.6, and it predicted the changes between one laboratory's films no better than assuming none. In–Zn and In–Ga–Zn oxides read 0.45 to 0.75, and no oxide of Hf or Zr could be checked. Other temperatures are nearly unchecked, and the cold values can be much lower still, as Si₃N₄'s was at 100 K.", "at_300_k_w_per_m_k": 0.776, "along_x_y_and_z_at_300_k_w_per_m_k": [0.744, 0.718, 0.867], "by_temperature_w_per_m_k": {"100 K": 0.384, "150 K": 0.53, "200 K": 0.636, "250 K": 0.715, "300 K": 0.776, "400 K": 0.864, "500 K": 0.921, "600 K": 0.961}}, "dielectric_response": {"method": "Perturbation theory in r²SCAN+rVV10 by our DFT code, on a shifted 2×2×2 mesh, with the ions' part from the harmonic modes at Γ. One soft mode can dominate that part in a cell.", "known_error": "These weren't themselves checked against measurements. In 356 oxide cells both constants were a median 2% above those of a method in VASP, whose static constant erred by about 25% against measured oxides. That one was 1.6 to 1.8 times too high for five of nine films with much La or Zr, and only 0.4 to 0.6 of the four highest measured constants, those of Nb₂O₅, SrTa₂O₆, LaLuO₃ and a bismuth borate.", "electronic_dielectric_constant": 2.22, "static_dielectric_constant": 4.15, "mean_born_charges_e": {"B": 2.29, "O": -1.56, "P": 3.45, "Si": 3.36}}, "run_times": ["r²SCAN+rVV10 relaxation, perturbation theory with a field and Allen–Feldman sums in our DFT code (103 atoms): 535 s on 16 vCPUs (AMD EPYC)."]}